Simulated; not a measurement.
{"formula": "CaMgGe", "space_group": "Pnma", "property": "point defect", "of": {"defect": "Mg on Ca's site"}, "method": {"name": "r²SCAN supercell at one k-point, searched from several starting structures in PBEsol, corrected for its size, and set against HSE06's band edges", "program": "VASP 6.6.1, with our DFT code for the band edges and the permittivity, and pydefect 0.10.1 for the correction", "known_error": "This sort of defect wasn't checked systematically, but donors' levels deeper than 0.1 eV were 0.4 eV from measured ones on average, and anion vacancies' 0.6 eV; formation energies were 0.5 eV off for Schottky and Frenkel pairs, nearly all in halides, and a like calculation of neutral oxygen vacancies was 0.8 eV off."}, "notes": ["Charges from +2 to −2 were calculated, in a supercell of 48 atoms whose images lie 11.2 Å apart. There, at one mean-value k-point, away from Γ, VASP relaxed 13 defect structures with PBEsol, and then, with r²SCAN, the best at each charge that the defect held. A relaxation stops, often at its first step in the second functional, once it is predicted to gain under 4 meV more in the first or 8 meV in the second, and that gain is counted. One that runs out of steps may have up to 50 meV left. The size correction (after Kumagai and Oba) uses a static permittivity of 24 to 28 by axis, from our DFT code's perturbation theory with r²SCAN. That functional gives this crystal a direct gap of only 0.28 eV, so the permittivity is a rough one, from a coarse k-mesh that avoids the points of high symmetry.", "An electron that might trap itself beside it wasn't sought. Places off the site weren't searched at a charge of 0, and so small an ion may lie lower at one. Only the nearest neighbours are listed, so longer bonds may be left out."], "caution": "The crystal's structure or ground state is in some doubt; see the notes after the results.", "values": {"host_band_gap_eV": 0.29, "stable_charges": [0], "transition_levels": [], "formation_energy_with_fermi_level_at_valence_band_top_eV": {"0": 0.31}, "formation_energy_with_fermi_level_in_mid_gap_eV": 0.31, "growth_for_these_energies": {"favours_the_defect": "most", "chemical_potentials_from_elements_at_0_K_eV": {"Mg": 0.0, "Ca": -0.93}, "in_equilibrium_with": ["solid Mg₂Ge from the Materials Project"]}, "opposite_growth": {"chemical_potentials_from_elements_at_0_K_eV": {"Mg": -0.07, "Ca": -0.26}, "in_equilibrium_with": ["solid Ca₂Ge from the Materials Project"], "adds_to_formation_energy_eV": 0.74}}, "structure": {"cell": {"a": 7.5, "b": 4.439, "c": 8.33}, "sites": [["Ca", "4c", 0.0197, 0.25, 0.1805], ["Mg", "4c", 0.1428, 0.25, 0.5634], ["Ge", "4c", 0.2691, 0.25, 0.8856]], "relaxed_in": "r²SCAN", "starting_structure": "a calculated one from the Materials Project"}, "ground_state": {"method": "r²SCAN", "program": "our DFT code", "energy_above_hull_meV_per_atom": 0, "magnetic_order": "none"}, "notes_on_the_results": {"notes": ["Aligned by the mean electrostatic potential, HSE06's valence-band top lies 0.08 eV below r²SCAN's, and its conduction-band bottom 0.02 eV above r²SCAN's, whose gap is 0.19 eV with the supercell's settings. Unless it is said below, a deep level stays put while those edges move, so its depth changes by that edge's shift.", "The defect is neutral at every Fermi level, with no level in the gap.", "At a charge of 0, it has 5 Ge at 2.90 to 3.23 Å, 6 Mg at 3.35 to 3.44 Å and 2 Ca at 3.61 Å, where Ca had 5 Ge at 3.09 to 3.22 Å, 6 Mg at 3.31 to 3.50 Å and 2 Ca at 3.75 Å.", "The remaining notes are on the crystal's structure and ground state.", "Learned potentials relaxed some other structures of this formula and put them higher, and DFT didn't calculate them, so one may still be lower.", "In r²SCAN, a gap as narrow as this crystal's is often half the real one, or less."]}, "run_times": {"this_property": ["Our DFT code, r²SCAN single point (12 atoms, 45 k-points): 7 s on 4 vCPUs (AMD EPYC).", "Our DFT code, HSE06 single point with band energies, 2 runs (12 atoms, 54 k-points, bands at 4 k-points): 96 s to 2.0 min each on 16 vCPUs (AMD EPYC).", "Our DFT code, r²SCAN single point with band energies (12 atoms, 72 k-points, bands at 4 k-points): 12 s on 4 vCPUs (AMD EPYC).", "Our DFT code, r²SCAN DFPT permittivity and Born charges with their ground state (12 atoms, 45 k-points): 3.3 min on 16 vCPUs (AMD EPYC).", "Our DFT code, r²SCAN DFPT Γ-point phonons with their ground state (12 atoms, 45 k-points): 9.2 min on 16 vCPUs (AMD EPYC).", "pydefect, finite-size charge corrections, 12 runs: 2 to 3 s each on 4 vCPUs (AMD EPYC), summing to 26 s.", "Its runs, timed or not, include those on the perfect crystal, and any on an element, but not those behind its hull of competing phases."]}}